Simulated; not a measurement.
{"formula": "BaAgSn3", "space_group": "I4mm", "property": "optical response and colour of a metal", "method": {"name": "r²SCAN", "program": "dft", "known_error": "In our tests on 21 metals, its reflectance near 633 nm missed the measured one by 4 percentage points in the median, but by 19 to 28 in copper, TiN and AuAl₂, and in an earlier test by 38 in VN."}, "notes": ["The spectrum is that of independent particles, without local fields or spin–orbit coupling. The free electrons' damping isn't calculated, but taken as 0.1 eV. The transitions between bands are smeared by 0.1 eV, and their lifetimes, which would smooth peaks and dips, are left out.", "A reflectance is a flat surface's at normal incidence, and the colour is that of its mirror reflection in daylight. They and ε are means over polarisations. The film is free-standing and has that mean ε, and the sunlight is AM1.5G. The sphere is far smaller than the wavelength, and a value for a range is a mean over photon energy. The dip is the lowest clear local minimum from 390 to 750 nm, and its place is only rough.", "r²SCAN puts the filled d bands of Ag too high, so any transitions from them begin too low, in a true metal by some tenths of an eV.", "The lowest plasmon is taken as the first energy at which ε₁ rises through zero with an ε₂ under 2, or under 5 if that zero is sharp. The strongest peak of energy loss can lie far higher. Over 8 eV ε₁ often grazes zero, so the plasmon can be many eV wide, and another zero could have counted. Its energy hasn't been tested against measurement."], "structure": {"cell": {"a": 5.059, "c": 11.349}, "sites": [["Ba", "2a", 0, 0, 0], ["Ag", "2a", 0, 0, 0.3607], ["Sn", "2a", 0, 0, 0.6031], ["Sn", "4b", 0, 0.5, 0.2497]], "relaxed_in": "r²SCAN", "starting_structure": "a calculated one from the Open Quantum Materials Database"}, "values": {"unscreened_plasma_energy_of_free_electrons_eV": 4.61, "least_unscreened_plasma_energy_over_polarisations_eV": 2.0, "polarisation_of_plasmon_and_onset": "across c", "lowest_plasmon_eV": 10.99, "interband_onset_eV": null, "reflectance_percent": {"450 nm": 56, "550 nm": 57, "633 nm": 57, "650 nm": 57}, "permittivity_at_633_nm": {"ε1": -0.18, "ε2": 21}, "dip_in_reflectance": {"wavelength_nm": 480, "reflectance_percent": 55}, "interband_ε2": {"0.5 eV": 39, "0.75 eV": 43, "1 eV": 31, "1.25 eV": 23, "1.5 eV": 24, "2 eV": 21, "3 eV": 16, "5 eV": 4.5}, "plasmonic_quality_−ε1/ε2_at_633_nm": 0.01, "colour_CIELAB": {"L*": 80, "a*": 1, "b*": 1, "C*": 1}, "sunlight_absorbed_by_an_opaque_piece_percent": 39, "daylight_through_a_10_nm_film_percent": 23, "width_of_hyperbolic_range_eV": 0.0, "absorption_of_a_small_sphere_in_water_um2_per_um3": {"400 to 700 nm": 14, "700 to 1350 nm": 4.4}, "mean_interband_ε2_from_800_to_2500_nm": 32}, "ground_state": {"method": "r²SCAN", "program": "dft", "energy_above_hull_meV_per_atom": 0, "magnetic_order": "none"}, "notes_on_the_results": {"notes": ["The free electrons' plasma energy is 4.61 eV (5.5 across c and 2.0 along c). The plasmon is given for light polarised across c, where the crystal conducts best. With the transitions between bands, the lowest plasmon lies at 10.99 eV, where that polarisation's ε₁ rises through zero and ε₂, with the free electrons' part, is 0.60.", "Up to 8 eV, the mean ε₂ of the transitions between bands has a local peak of 48 at 0.6 eV. For light polarised across c, the ε₂ of the transitions between bands is already over 1 at 0.3 eV, the lowest energy that is looked at, so no onset is given. A clear window, in which it stays under 1 just above the plasmon, is looked for only where the plasmon lies under 5 eV.", "At 633 nm, by axis, ε is −6.0 + 20i across c and 12 + 23i along c. Depending on the polarisation, it reflects 60% across c and 51% along c, a contrast of 9 points.", "The absorption of a small sphere of it in water has no strong, clear peak between 0.5 and 5 eV, but rises to 125 μm² per μm³ by 5 eV. The sphere's plasmon needs ε₁ near −3.5 and a small ε₂.", "From 0.34 eV to 2.88 eV, ε₁ is negative for one polarisation and positive for another. But to count as hyperbolic it has to be larger in size than ε₂ in both, and no such range is 0.05 eV wide. Within that stretch it comes nearest at 0.52 eV, where ε is −58 + 72i across c and 17 + 21i along c."]}, "run_times": {"this_property": ["r²SCAN single point with independent-particle optics (5 atoms, 400 k-points, 45 empty bands): 10 min on 4 vCPUs (AMD EPYC)."]}}